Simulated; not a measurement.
{"formula": "SrMg4Si2", "space_group": "P4_2/mnm", "property": "relaxed structure and formation energy", "method": {"name": "r²SCAN", "program": "dft", "known_error": "On alloys and other crystals with few anions or none in our tests, it missed measured formation enthalpies by 0.05 eV per atom and volumes by 1.5% on average. Its competing phases and elements may have used any of our builds. Put on one zero, their energies agreed within 0.13 meV per atom in nine of ten, but about one magnetic run in fifty ended in another state."}, "notes": ["A learned potential took the relaxation's first steps, and DFT finished it. No distortion of lower symmetry was looked for, except any that an order of spins or orbitals brings, so the crystal may be unstable against one.", "The hull is built from a list of measured and predicted phases of these elements, in the same method. Most of those were relaxed by a learned potential and then loosely by DFT, which in a few left the potential's cell as it was.", "The states at the Fermi level are averaged over about 0.1 eV.", "The formation energy is relative to fcc Sr (ferromagnetic in r²SCAN, unlike the real metal; the moments lower that metal by about 8 meV per Sr atom), hcp Mg and diamond Si.", "Our list of phases has no other structure of this formula, so none was compared."], "values": {"formation_energy_eV_per_atom": -0.261, "energy_above_hull_meV_per_atom": 33, "cohesive_energy_eV_per_atom": 2.83, "band_gap_eV": 0.0, "states_at_fermi_level_per_eV_per_atom": 0.33, "unenhanced_sommerfeld_coefficient_mJ_per_K2_per_mol_of_atoms": 0.78, "density_g_per_cm3": 2.53, "volume_Å3_per_atom": 22.55, "magnetic_order": "none", "dimensions_of_bonding": 3, "is_polar": false, "nearest_neighbours_Å": {"Mg–Si": 2.78, "Sr–Si": 3.37}, "neighbours": {"Sr": "6 Si (4 at 3.37 and 2 at 3.46 Å) and 12 Mg (8 at 3.66 and 4 at 3.79 Å)", "Mg": "3 Si at 2.78 Å, 6 Mg (1 at 2.98, 4 at 3.13 and 1 at 3.20 Å) and 3 Sr (2 at 3.66 and 1 at 3.79 Å)", "Si": "6 Mg at 2.78 Å and 3 Sr (2 at 3.37 and 1 at 3.46 Å)"}, "lowest_mixture_of_other_formulas": [{"formula": "Sr5Mg19Si12", "space_group": "P-62m", "share_of_atoms": 0.735, "formation_energy_eV_per_atom": -0.321, "structure_is_from": "OQMD"}, {"formula": "Mg", "share_of_atoms": 0.143}, {"formula": "SrMgSi", "space_group": "P4/nmm", "share_of_atoms": 0.122, "formation_energy_eV_per_atom": -0.477, "structure_is_by_analogy": true}], "energy_above_that_mixture_meV_per_atom": 33}, "structure": {"cell": {"a": 8.545, "c": 4.325}, "sites": [["Sr", "2a", 0, 0, 0], ["Mg", "8i", 0.1652, 0.5881, 0], ["Si", "4f", 0.2861, 0.2861, 0]], "relaxed_in": "r²SCAN", "before_relaxation": {"source": "a calculated one from the Alexandria database", "space_group": "P4_2/mnm", "cell": {"a": 8.566, "c": 4.344}, "sites": [["Sr", "2a", 0, 0, 0], ["Mg", "8i", 0.1656, 0.5882, 0], ["Si", "4f", 0.2865, 0.2865, 0]]}}, "notes_on_the_results": {"notes": ["The relaxed crystal is itself among the listed phases, one from Alexandria.", "No moments survive from a start with parallel spins."]}, "run_times": {"relaxation_and_ground_state": ["The learned potential PET-MAD, first guess at the structure, which DFT may not use (14 atoms): 15 s on 4 vCPUs (AMD EPYC).", "r²SCAN single point, 4 runs (14 atoms): from 8 s (108 k-points, light settings) to 21 s (256 k-points) on 4 vCPUs (AMD EPYC), summing to 64 s.", "r²SCAN relaxation (14 atoms, 108 k-points, 6 steps): 9 s on 16 vCPUs (AMD EPYC).", "r²SCAN single point with band energies (14 atoms, 160 k-points, bands at 93 k-points): 13 s on 16 vCPUs (AMD EPYC).", "Together these used 11 vCPU-minutes."]}}